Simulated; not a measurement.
{"formula": "RuIn3", "space_group": "P4_2/mnm", "property": "point defect", "of": {"defect": "C on In's site", "site": ["In", "4c", 0, 0.5, 0]}, "method": {"name": "r²SCAN supercell at one k-point, searched from several starting structures in PBEsol, corrected for its size, and set against HSE06's band edges", "program": "VASP 6.6.1, with our DFT code for the band edges and the permittivity, and pydefect 0.10.1 for the correction", "known_error": "Twenty donors' levels were 0.15 eV from measured ones on average, but the seven deeper than 0.1 eV were 0.4 off and the worst 1.4; formation energies were 0.5 eV off for Schottky and Frenkel pairs, nearly all in halides, and a like calculation of neutral oxygen vacancies was 0.8 eV off."}, "notes": ["Charges from +1 to −1 were calculated, in a supercell of 48 atoms whose images lie 9.9 Å apart. There, at one mean-value k-point, away from Γ, VASP relaxed eleven defect structures with PBEsol, and then, with r²SCAN, the best at each charge that the defect held. A relaxation stops, often at its first step in the second functional, once it is predicted to gain under 4 meV more in the first or 8 meV in the second, and that gain is counted. One that runs out of steps may have up to 50 meV left. The size correction (after Kumagai and Oba) uses a static permittivity of 35 to 39 by axis. Of two sites it is on the one that is lowest at a charge of +1, by 0.58 eV in PBEsol. Its other charges were started only there, and on another site its levels may differ.", "Only the nearest neighbours are listed, so longer bonds may be left out.", "The remaining notes are on the crystal's structure and ground state.", "In an intermetallic compound, boride, carbide or silicide of a transition metal, the gap in r²SCAN can be too wide as well as too narrow."], "caution": "Some of these results are doubtful; see the notes after them.", "values": {"host_band_gap_eV": 0.56, "stable_charges": [1, 0], "further_charges_may_be_stable": true, "transition_levels": [{"charges": "+1/0", "above_valence_band_eV": null, "below_conduction_band_eV": null}], "formation_energy_with_fermi_level_at_valence_band_top_eV": {"+1": 2.62, "0": null, "-1": 4.36}, "formation_energy_with_fermi_level_in_mid_gap_eV": 2.91, "growth_for_these_energies": {"favours_the_defect": "most", "chemical_potentials_from_elements_at_0_K_eV": {"C": 0.0, "In": -0.32}, "in_equilibrium_with": ["elemental C", "elemental Ru"]}}, "structure": {"cell": {"a": 7.023, "c": 7.298}, "sites": [["Ru", "4f", 0.1561, 0.1561, 0], ["In", "4c", 0, 0.5, 0], ["In", "8j", 0.3449, 0.3449, 0.2636]], "relaxed_in": "r²SCAN", "starting_structure": "a calculated one from the Materials Project"}, "ground_state": {"method": "r²SCAN", "program": "our DFT code", "energy_above_hull_meV_per_atom": 0, "magnetic_order": "none"}, "notes_on_the_results": {"notes": ["Aligned by the mean electrostatic potential, HSE06's valence-band top lies 0.14 eV below r²SCAN's, and its conduction-band bottom 0.03 eV above r²SCAN's, whose gap is 0.40 eV with the supercell's settings. Unless it is said below, a deep level stays put while those edges move, so its depth changes by that edge's shift.", "The level (+1/0) isn't settled: at a charge of 0, the search for a trapped electron found only one that is spread over many atoms, whose depth this method can't give. It isn't known whether the defect can turn negative.", "At a charge of +1, it has 2 Ru at 1.85 to 1.92 Å and 4 In at 3.07 to 3.26 Å, where In had 2 Ru at 2.65 Å and 4 In at 3.17 Å, and one Ru atom has moved 0.9 Å towards the defect's site.", "At a charge of −1 it or the atoms near it can rearrange, but the best such structure that was found misses being stable by 0.62 eV where it comes nearest: it has 1 Ru at 1.80 Å and 3 In at 2.52 to 3.27 Å, where In had 2 Ru at 2.65 Å and 4 In at 3.17 Å, and lies 1.3 Å off the site.", "These further numbers aren't settled. A state at a charge of 0 isn't counted, since a carrier might trap itself more deeply. If it is counted, then by r²SCAN's own states, at +1, 0 and −1, (+1/0) lies 0.86 eV inside the conduction band. A carrier in a wide orbital is counted from its band edge there, and moves with it from r²SCAN to HSE06. The energy of so spread an electron depends on the cell. At its one k-point, the perfect crystal's lowest empty level lies 0.15 eV above the conduction-band bottom.", "These numbers aren't settled, and are only for information. With the Fermi level at the valence-band top, the formation energy came out at 3.18 eV or less at a charge of 0. A bound isn't a run's energy, but that of the next charge with a weakly bound carrier added."]}, "run_times": {"this_property": ["Our DFT code, r²SCAN single point (16 atoms, 36 k-points): 10 s on 4 vCPUs (AMD EPYC).", "Our DFT code, HSE06 single point with band energies (16 atoms, 54 k-points, bands at 7 k-points): 4.2 min on 16 vCPUs (AMD EPYC).", "Our DFT code, r²SCAN single point with band energies (16 atoms, 54 k-points, bands at 4 k-points): 9 s on 4 vCPUs (AMD EPYC).", "Our DFT code, r²SCAN DFPT Γ-point phonons, permittivity and Born charges with their ground state (16 atoms, 108 k-points, 108-point k-mesh for the density and further k-points of its own for the field's response): 2.0 min on 16 vCPUs (AMD EPYC).", "pydefect, finite-size charge corrections, 10 runs: 2 to 3 s each on 4 vCPUs (AMD EPYC), summing to 21 s.", "Its runs, timed or not, include those on the perfect crystal, and any on an element, but not those behind its hull of competing phases."]}}